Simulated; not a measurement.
{"formula": "(NH4)2In2B2P4O16(OH)2", "space_group": "P-1", "property": "band gap under pressure", "method": {"name": "r²SCAN, from cells of slightly less and more volume with the shape and atoms relaxed, at 0 K", "program": "dft", "known_error": "In our tests of r²SCAN on nine mostly stiff crystals without moments, the gap's dE/d ln V was on average 1.0 eV from the measured one and its dE/dP 7 meV per GPa, though a soft crystal's error per GPa can be many times that."}, "notes": ["The remaining notes are on the crystal's structure and ground state.", "The gap in r²SCAN is typically 20 to 30% too narrow, by our tests."], "structure": {"cell": {"a": 5.313, "b": 8.48, "c": 8.444, "alpha": 87.18, "beta": 80.7, "gamma": 86.42}, "sites": [["N", "2i", 0.2165, 0.3447, 0.1088], ["H", "2i", 0.1052, 0.8806, 0.5324], ["H", "2i", 0.0688, 0.2829, 0.0814], ["H", "2i", 0.1463, 0.4517, 0.1544], ["H", "2i", 0.3447, 0.3624, 0.0057], ["H", "2i", 0.3058, 0.282, 0.193], ["In", "2i", 0.2218, 0.8181, 0.21], ["B", "2i", 0.3934, 0.7244, 0.5675], ["P", "2i", 0.2819, 0.932, 0.8109], ["P", "2i", 0.301, 0.4165, 0.6892], ["O", "2i", 0.044, 0.985, 0.7348], ["O", "2i", 0.0499, 0.3603, 0.7791], ["O", "2i", 0.2294, 0.8128, 0.4662], ["O", "2i", 0.2018, 0.8233, 0.9593], ["O", "2i", 0.2478, 0.5955, 0.6542], ["O", "2i", 0.3688, 0.3327, 0.5273], ["O", "2i", 0.4288, 0.0683, 0.8481], ["O", "2i", 0.4643, 0.8296, 0.6846], ["O", "2i", 0.4819, 0.6083, 0.212]], "relaxed_in": "r²SCAN", "starting_structure": "a measured one from the Crystallography Open Database"}, "values": {"gap_slope_with_pressure_meV_per_GPa": 83.4, "gap_slope_with_log_volume_eV": -5.0, "least_direct_gap_slope_with_log_volume_eV": -5.0, "hydrostatic_bulk_modulus_GPa": 60.0}, "ground_state": {"method": "r²SCAN", "program": "dft", "energy_above_hull_meV_per_atom": 0, "band_gap_eV": 5.11, "magnetic_order": "none"}, "notes_on_the_results": {"notes": ["With 2% less and more volume (steps of 0.02 in ln V), and the shape and atoms relaxed, the pressure changes by +1.24 and −1.16 GPa, which is a bulk modulus of 60.0 GPa. Each 1% of volume changes a by 0.31%, b by 0.55% and c by 0.17%, and the angles too.", "The r²SCAN gap changes by +98 meV when squeezed and by −102 meV when stretched, so dE/d ln V is −5.00 eV and dE/dP is 83.4 meV per GPa.", "The least direct gap changes by +99 meV when squeezed and by −101 meV when stretched, so its dE/d ln V is −5.00 eV and its dE/dP is 83.4 meV per GPa."]}, "run_times": {"this_property": ["r²SCAN relaxation in a fixed cell, 11 runs (38 atoms, 112 k-points): from 22 s (1 step) to 76 s (7 steps) on 16 vCPUs (AMD EPYC), summing to 10 min.", "r²SCAN single point with band energies, 3 runs (38 atoms, 32 k-points): from 16 s (bands at 69 k-points) to 20 s (bands at 68 k-points) on 16 vCPUs (AMD EPYC), summing to 52 s.", "Together these used 2.9 vCPU-hours."]}}